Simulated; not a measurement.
{"formula": "BaSrRh2Ge2", "space_group": "P4mm", "property": "Bader charges", "method": {"name": "r²SCAN+rVV10, with Bader's analysis of the density", "program": "our DFT code", "known_error": "In our tests on over 100 crystals, our DFT code's and VASP's mean charges of an element differed by 0.01 e in the median, and by about 0.3 e at most, in perchlorates, where our DFT code's match a calculation with all the electrons."}, "notes": ["A Bader charge is not an oxidation state: in a salt it's usually smaller, and in an alloy it also counts how the atoms share the space.", "Our own script averages the atoms' charges, and gives any maximum of the density on a bond between two like atoms of a non-metal or metalloid to those atoms.", "Electrons between the atoms, as in an electride, count as an atom's unless the density has a maximum there."], "structure": {"cell": {"a": 4.155, "c": 9.228}, "sites": [["Ba", "1a", 0, 0, 0], ["Sr", "1b", 0.5, 0.5, 0.3994], ["Rh", "2c", 0.5, 0, 0.684], ["Ge", "1a", 0, 0, 0.5432], ["Ge", "1b", 0.5, 0.5, 0.8244]], "relaxed_in": "r²SCAN+rVV10", "starting_structure": "a calculated one from the Open Quantum Materials Database"}, "values": {"mean_charges_e": {"Ba": 1.05, "Sr": 1.14, "Rh": -0.61, "Ge": -0.48}, "mean_basin_volumes_Å3": {"Ba": 35.4, "Sr": 29.2, "Rh": 19.3, "Ge": 28.0}}, "ground_state": {"method": "r²SCAN+rVV10", "program": "our DFT code", "energy_above_hull_meV_per_atom": 2, "magnetic_order": "none"}, "run_times": {"this_property": ["Our DFT code, r²SCAN+rVV10 single point with Bader charges (6 atoms, 576 k-points): 37 s on 4 vCPUs (AMD EPYC)."]}}